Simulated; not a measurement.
{"formula": "TiVCr", "space_group": "Imma", "property": "Bader charges", "method": {"name": "r²SCAN, with Bader's analysis of the density", "program": "our DFT code", "known_error": "In our tests on over 100 crystals, our DFT code's and VASP's mean charges of an element differed by 0.01 e in the median, and by about 0.3 e at most, in perchlorates, where our DFT code's match a calculation with all the electrons."}, "notes": ["A Bader charge is not an oxidation state: in a salt it's usually smaller, and in an alloy it also counts how the atoms share the space.", "Our own script averages the atoms' charges, and gives any maximum of the density on a bond between two like atoms of a non-metal or metalloid to those atoms.", "Electrons between the atoms, as in an electride, count as an atom's unless the density has a maximum there.", "The remaining notes are on the crystal's structure and ground state.", "r²SCAN puts the magnetic metals Cr, Fe and Co too low in energy beside many of their compounds, so one that has been made can seem unstable, most of all where that element is among its competing phases."], "values": {"mean_charges_e": {"Ti": 1.16, "V": -0.18, "Cr": -0.99}, "mean_basin_volumes_Å3": {"Ti": 11.2, "V": 14.3, "Cr": 16.4}}, "structure": {"cell": {"a": 4.793, "b": 5.097, "c": 6.865}, "sites": [["Ti", "4e", 0, 0.25, 0.6232], ["V", "4a", 0, 0, 0], ["Cr", "4c", 0.25, 0.25, 0.25]], "relaxed_in": "r²SCAN", "starting_structure": "a calculated one from the Alexandria database"}, "ground_state": {"method": "r²SCAN", "program": "our DFT code", "energy_above_hull_meV_per_atom": 77, "magnetic_order": "none"}, "run_times": {"this_property": ["Our DFT code, r²SCAN single point with Bader charges (6 atoms, 1,152 k-points): 27 s on 4 vCPUs (AMD EPYC)."]}}